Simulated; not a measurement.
{"formula": "Sc6Al2N", "space_group": "Fm-3m", "property": "shifts of the vibrations at Γ with pressure", "method": {"name": "harmonic modes at Γ, from force constants by displacements in r²SCAN, in cells with 2% less and more volume, with the shape and atoms relaxed, in the same magnetic order", "program": "The DFT code, with our own scripts for the modes and their slopes", "known_error": "In our only test on a metal, Sb, the slope was nearly twice the measured one, while in 14 insulators without moments, half of 62 measured slopes, all under 10 cm⁻¹ per GPa, were met within 0.4."}, "notes": ["A Grüneisen parameter is −d ln ν/d ln V, and a slope is that times the frequency over the bulk modulus, both at zero pressure and 0 K.", "In our tests, two codes' Grüneisen parameters differed by up to 0.15 for lines above 170 cm⁻¹, and mostly by up to 0.4 for those from 90 to 150, and none under 90 was compared. For a line near 90 cm⁻¹ that pressure softens fast, they were −5.9 and −4.4.", "In our tests on 20 non-magnetic metals in r²SCAN, 1.5 times the k-points along each axis changed the highest line's Grüneisen parameter by 3% or less in 18, and by 10 and 14% in the other two.", "The k-points can move a metal's low modes far: in our tests a denser mesh raised one by half in one metal, and made a large imaginary one real in another."], "caution": "Some of these results are doubtful; see the notes after them.", "structure": {"cell": {"a": 8.867}, "sites": [["Sc", "24e", 0.2454, 0, 0], ["Al", "8c", 0.25, 0.25, 0.25], ["N", "4a", 0, 0, 0]], "relaxed_in": "r²SCAN", "starting_structure": "a calculated one from the Alexandria database"}, "values": {"highest_mode_slope_cm-1_per_GPa": 7.8, "highest_mode_gruneisen_parameter": 1.34, "least_gruneisen_parameter_of_modes_from_50_cm-1": 0.49, "modes": [{"frequency_cm-1": 103, "symmetry": "T1g", "allowed_in": "neither Raman nor infrared", "gruneisen_parameter": 1.3, "slope_cm-1_per_GPa": 1.6, "kinetic_energy_and_motion": "Sc 100%; turns Sc₆N groups"}, {"frequency_cm-1": 200, "symmetry": "T2g", "allowed_in": "Raman", "gruneisen_parameter": 0.49, "slope_cm-1_per_GPa": 1.2, "kinetic_energy_and_motion": "Sc 50%, Al 50%"}, {"frequency_cm-1": 203, "symmetry": "T2u", "allowed_in": "neither Raman nor infrared", "gruneisen_parameter": 0.81, "slope_cm-1_per_GPa": 2.0, "kinetic_energy_and_motion": "Sc 100%; bends Sc₆N groups"}, {"frequency_cm-1": 224, "symmetry": "Eg", "allowed_in": "Raman", "gruneisen_parameter": 1.39, "slope_cm-1_per_GPa": 3.8, "kinetic_energy_and_motion": "Sc 100%; stretches Sc–N antisymmetrically"}, {"frequency_cm-1": 227, "symmetry": "T1u", "allowed_in": "infrared", "gruneisen_parameter": 2.01, "slope_cm-1_per_GPa": 5.5, "kinetic_energy_and_motion": "Al 80%, Sc 20%"}, {"frequency_cm-1": 238, "symmetry": "T2g", "allowed_in": "Raman", "gruneisen_parameter": 2.14, "slope_cm-1_per_GPa": 6.1, "kinetic_energy_and_motion": "Al 50%, Sc 50%"}, {"frequency_cm-1": 268, "symmetry": "T1u", "allowed_in": "infrared", "gruneisen_parameter": 1.03, "slope_cm-1_per_GPa": 3.4, "kinetic_energy_and_motion": "Sc 89%; bends Sc₆N groups"}, {"frequency_cm-1": 327, "symmetry": "A1g", "allowed_in": "Raman", "gruneisen_parameter": 1.59, "slope_cm-1_per_GPa": 6.3, "kinetic_energy_and_motion": "Sc 100%; stretches Sc–N symmetrically"}, {"frequency_cm-1": 480, "symmetry": "T1u", "allowed_in": "infrared", "gruneisen_parameter": 1.34, "slope_cm-1_per_GPa": 7.8, "kinetic_energy_and_motion": "N 88%; stretches Sc–N antisymmetrically"}], "bulk_modulus_GPa": 83}, "ground_state": {"method": "r²SCAN", "program": "dft", "energy_above_hull_meV_per_atom": 50, "magnetic_order": "ferromagnetic", "kind_of_order_is_decided_in_this_method": false}, "notes_on_the_results": {"notes": ["If it's really a metal, free electrons largely hide the infrared lines.", "A separate calculation of its harmonic spectrum, by frozen waves, found no imaginary mode at its own wavevectors.", "The remaining notes are on the crystal's structure and ground state.", "The magnetic order is undecided, since the lowest states are too close to rank with confidence. DFT often gives a metal weak moments that the real one lacks, so this one's may not be real."]}, "run_times": {"this_property": ["r²SCAN relaxation in a fixed cell, 3 runs (9 atoms, 8×8×8 k-mesh, spin-polarised, 3 steps): 10 to 15 s each on 16 vCPUs (AMD EPYC), summing to 39 s.", "r²SCAN finite-difference Γ-point phonons with their ground state, 3 runs (9 atoms, 8×8×8 k-mesh, spin-polarised): 96 s to 2.0 min each on 16 vCPUs (Intel Xeon), summing to 5.4 min.", "Together these used 97 vCPU-minutes."]}}